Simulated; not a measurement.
{"formula": "CaScSb", "space_group": "P4/nmm", "property": "a calculation that gave no result", "of": {"calculation": "magnetocrystalline anisotropy", "settings": {"functional": "r2SCAN", "self-consistent": false}}, "method": {"name": "magnetocrystalline anisotropy, for the crystal as relaxed in r²SCAN+rVV10", "program": "dft"}, "notes": ["The remaining notes are on the crystal's structure and ground state.", "r²SCAN+rVV10 can give a metal moments that are too large, or that the real one lacks, and can choose the wrong order."], "caution": "The crystal's structure or ground state is in some doubt; see the notes after the results.", "structure": {"origin_choice": 2, "cell": {"a": 4.453, "c": 8.175}, "sites": [["Ca", "2c", 0.25, 0.25, 0.3459], ["Sc", "2a", 0.75, 0.25, 0], ["Sb", "2c", 0.25, 0.25, 0.7456]], "relaxed_in": "r²SCAN+rVV10", "starting_structure": "a calculated one from the Alexandria database"}, "ground_state": {"method": "r²SCAN+rVV10", "program": "dft", "energy_above_hull_meV_per_atom": 36, "magnetic_order": "antiferromagnetic", "kind_of_order_is_decided_in_this_method": false}, "notes_on_the_results": {"notes": ["The anisotropy is not settled, since the spins' response to spin–orbit coupling could not be solved.", "The remaining notes are on the crystal's structure and ground state.", "The crystal lies 36 meV per atom above another structure of this formula, one from Alexandria in space group I4/mmm.", "The magnetic order is undecided, since the lowest states are too close to rank with confidence.", "In its magnetic order, a distortion strains the crystal by up to 1.2%, which is averaged out in the structure that is given."]}, "run_times": {"this_calculation": ["r²SCAN single point with force-theorem magnetic anisotropy, stopped by an error (12 atoms, 144 k-points, spin-polarised): 33 s on 16 vCPUs (AMD EPYC)."]}}